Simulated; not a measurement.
{"formula": "CaMgCo2F8", "space_group": "Cmmm", "property": "phonon spectrum", "method": {"name": "harmonic phonons by finite displacements in r²SCAN+U", "program": "Our DFT code for the forces and phonopy 4.13 for the interpolation, with our own scripts for the force constants and sums", "known_error": "In our tests of r²SCAN, 11 of 136 crystals with a measured structure had an imaginary mode, and in 7 crystals whose lowest mode was at 20i to 73i cm⁻¹, VASP's lay within 9 cm⁻¹ of it."}, "notes": ["The force constants are from frozen waves at 8 distinct wavevectors, on a superlattice that is at least 9 Å across.", "Its magnetic state has less symmetry than its space group, as has any distortion that comes with it, which can split modes, and where it makes two kinds of one named point, the softer is listed.", "The LO–TO splitting is from Born charges and ε∞ found by perturbation theory in our DFT code with PBEsol+U, on the crystal as relaxed in PBEsol+U, with a U of 3.32 eV on Co, so the longitudinal modes and the highest frequency are less sure than the rest.", "The optical frequencies at Γ are without the shift of the longitudinal modes.", "The zone's boundary is listed only where a wave doubles the cell.", "The dispersion's lines are in the reciprocal axes of the conventional cell, and run from Γ up to the wave that doubles the primitive cell. A point with * is interpolated, which is least sure for the lowest branches, and can make a real mode imaginary. At ζ = 0 the longitudinal modes have their shift for that direction. On a superlattice under 10 Å across, a low mode with * can be off by half or more, as one was in our test of HfVGe. The moments make some equivalent directions unlike. Each line is only one of those, and its indices don't say which.", "A negative frequency is an imaginary one.", "Wavevectors q are in the reciprocal axes of the conventional cell.", "The remaining notes are on the crystal's structure and ground state.", "In our tests on five chlorides and bromides, the gap in r²SCAN with a U was up to 1.5 eV too narrow. We have tested no fluoride, whose gap may be several eV too narrow.", "r²SCAN+U can choose the wrong magnetic order, or give one to a crystal that really has none."], "caution": "Some of these results are doubtful; see the notes after them.", "values": {"has_imaginary_modes": true, "most_imaginary_frequency_cm-1": -49, "most_imaginary_at": "q = (1, 0, 0)", "highest_frequency_cm-1": 566, "optical_frequencies_at_gamma_cm-1": [36, 85, 136, 142, 149, 160, 164, 165, 179, 186, 202, 218, 230, 254, 264, 302, 302, 305, 326, 330, 334, 346, 353, 372, 379, 394, 400, 402, 406, 434, 461, 501, 505], "highest_longitudinal_frequency_at_gamma_cm-1": 566, "frequencies_at_zone_boundary_cm-1": {"q = (1, 0, 0)": [-49, 55, 66, 79, 91, 91, 133, 136, 142, 160, 181, 194, 196, 196, 217, 227, 230, 263, 295, 303, 325, 327, 341, 349, 368, 369, 373, 377, 394, 402, 419, 427, 441, 480, 489, 498], "q = (1/2, 1/2, 0)": [46, 98, 107, 109, 115, 118, 133, 143, 160, 162, 172, 175, 184, 196, 202, 229, 261, 271, 292, 296, 302, 307, 314, 324, 334, 375, 379, 383, 397, 399, 429, 430, 459, 473, 513, 546], "q = (1, 0, 1/2)": [54, 67, 70, 110, 122, 126, 133, 134, 134, 139, 173, 177, 189, 196, 224, 251, 262, 269, 281, 312, 329, 330, 333, 338, 347, 354, 363, 371, 393, 402, 433, 434, 445, 479, 479, 508], "q = (0, 0, 1/2)": [67, 69, 73, 88, 90, 101, 108, 158, 164, 169, 170, 187, 212, 233, 237, 242, 250, 252, 279, 287, 289, 302, 327, 344, 355, 361, 367, 374, 392, 403, 424, 431, 474, 497, 501, 544], "q = (1/2, 1/2, 1/2)": [71, 109, 110, 111, 113, 127, 133, 156, 164, 173, 175, 191, 213, 217, 234, 242, 248, 252, 255, 262, 298, 303, 320, 326, 330, 339, 369, 372, 400, 427, 427, 468, 486, 487, 493, 512]}, "dispersion_cm-1": {"(ζ, 0, 0)": {"ζ = 0": [0, 0, 0, 36, 104, 136, 142, 149, 159, 164, 165, 179, 186, 202, 229, 248, 254, 264, 301, 302, 305, 326, 330, 334, 346, 353, 377, 379, 395, 400, 402, 406, 461, 501, 505, 566], "ζ = 1/2*": [-22, 57, 82, 112, 121, 122, 135, 143, 149, 153, 173, 174, 177, 214, 227, 229, 239, 279, 284, 290, 312, 315, 332, 337, 344, 356, 376, 384, 398, 400, 411, 448, 460, 473, 509, 544], "ζ = 1": [-49, 55, 66, 79, 91, 91, 133, 136, 142, 160, 181, 194, 196, 196, 217, 227, 230, 263, 295, 303, 325, 327, 341, 349, 368, 369, 373, 377, 394, 402, 419, 427, 441, 480, 489, 498]}, "(0, ζ, 0)": {"ζ = 0": [0, 0, 0, 36, 85, 136, 142, 159, 164, 165, 169, 179, 186, 218, 223, 229, 254, 264, 301, 305, 312, 326, 330, 334, 346, 361, 372, 379, 400, 402, 406, 434, 461, 501, 505, 519], "ζ = 1/2*": [-34, 60, 70, 80, 123, 126, 131, 146, 149, 166, 173, 186, 192, 195, 217, 225, 228, 279, 292, 302, 310, 319, 327, 342, 353, 373, 374, 374, 402, 404, 413, 437, 438, 484, 493, 528], "ζ = 11/12*": [-49, 57, 73, 79, 88, 95, 133, 136, 141, 160, 180, 194, 196, 198, 215, 226, 230, 264, 294, 303, 325, 328, 338, 352, 367, 368, 373, 377, 393, 402, 419, 428, 441, 480, 489, 500], "ζ = 1": [-49, 55, 66, 79, 91, 91, 133, 136, 142, 160, 181, 194, 196, 196, 217, 227, 230, 263, 295, 303, 325, 327, 341, 349, 368, 369, 373, 377, 394, 402, 419, 427, 441, 480, 489, 498]}, "(0, 0, ζ)": {"ζ = 0": [0, 0, 0, 36, 85, 136, 142, 149, 160, 164, 165, 179, 186, 202, 218, 229, 254, 264, 301, 302, 305, 330, 333, 346, 353, 372, 373, 380, 395, 400, 402, 434, 461, 486, 505, 543], "ζ = 1/4*": [34, 42, 60, 85, 90, 109, 124, 140, 156, 164, 178, 189, 213, 217, 224, 234, 238, 253, 297, 297, 303, 324, 328, 348, 353, 354, 369, 374, 394, 402, 419, 432, 466, 493, 502, 543], "ζ = 1/2": [67, 69, 73, 88, 90, 101, 108, 158, 164, 169, 170, 187, 212, 233, 237, 242, 250, 252, 279, 287, 289, 302, 327, 344, 355, 361, 367, 374, 392, 403, 424, 431, 474, 497, 501, 544]}}, "density_of_states": {"bin_width_cm-1": 40, "percent_of_modes": [1, 4, 9, 12, 9, 9, 7, 9, 11, 9, 7, 5, 6, 2, 0], "percent_imaginary": 0.4}, "mean_frequency_cm-1": null, "zero_point_energy_meV_per_atom": null, "vibrational_entropy_J_per_K_mol_atoms": null, "isochoric_heat_capacity_J_per_K_mol_atoms": null}, "structure": {"cell": {"a": 6.7, "b": 6.831, "c": 6.514}, "sites": [["Ca", "2a", 0, 0, 0], ["Mg", "2d", 0, 0, 0.5], ["Co", "4l", 0, 0.5, 0.2604], ["F", "4i", 0, 0.3216, 0], ["F", "4j", 0, 0.2992, 0.5], ["F", "8o", 0.2, 0, 0.2747]], "relaxed_in": "r²SCAN+U (U = 2.3 eV on Co)", "starting_structure": "a calculated one from the Alexandria database"}, "ground_state": {"method": "r²SCAN+U", "program": "our DFT code", "energy_above_hull_meV_per_atom": 39, "magnetic_order": "antiferromagnetic"}, "notes_on_the_results": {"notes": ["There are imaginary modes at 1 of the 8 wavevectors that were calculated. The lowest calculated mode is 49i cm⁻¹ at the zone-boundary point q = (1, 0, 0). It has 100% of its kinetic energy on F, and moves the atoms mostly along a. F moves furthest. So the crystal would distort at 0 K, unless zero-point motion prevents it. Heat can make such a structure stable, which harmonic phonons can't show.", "The sums over the modes don't count as values, since they need every mode to be real. With every imaginary mode, which is 0.4% of all, taken as a real one of the same size, the sums over the zone give a mean frequency of 272 cm⁻¹, a zero-point energy of 50.7 meV per atom, and at 298 K an entropy of 24.0 and a heat capacity of 21.2 J/(K·mol of atoms).", "The forces are those of its calculated antiferromagnetic order at 0 K."]}, "run_times": {"this_property": ["Our DFT code, r²SCAN+U single point (24 atoms, 32 k-points, spin-polarised): 39 s on 4 vCPUs (AMD EPYC).", "Our DFT code, r²SCAN+U single point, 101 runs (spin-polarised): from 20 s (24 atoms, 32 k-points) to 82 s (48 atoms, 16 k-points) on 16 vCPUs (AMD EPYC), summing to 83 min.", "Our DFT code, PBEsol+U single point, 4 runs (24 atoms, spin-polarised): from 9 s (16 k-points, light settings) to 21 s (32 k-points) on 4 vCPUs (AMD EPYC), summing to 58 s.", "Our DFT code, PBEsol+U single point (24 atoms, 120 k-points, spin-polarised): 16 s on 16 vCPUs (AMD EPYC).", "Our DFT code, PBEsol+U search for the lowest filling of the orbitals, 2 runs (24 atoms, 12 k-points, spin-polarised, light settings): 7 to 86 s each on 4 vCPUs (AMD EPYC).", "Our DFT code, PBEsol+U relaxation (24 atoms, 32 k-points, spin-polarised, 5 steps): 13 s on 16 vCPUs (AMD EPYC).", "Our DFT code, PBEsol+U single point with band energies, 2 runs (24 atoms, 120 k-points, spin-polarised): 20 s (bands at 20 k-points) and 35 s (bands at 93 k-points) on 16 vCPUs (AMD EPYC).", "Our DFT code, PBEsol+U DFPT permittivity and Born charges with their ground state (24 atoms, 32 k-points, spin-polarised): 3.9 min on 16 vCPUs (AMD EPYC).", "phonopy, phonon spectrum and thermal properties from given force constants (12 atoms): 8 s on 4 vCPUs (Intel Xeon).", "phonopy, phonon density of states from given force constants (12 atoms): 3 s on 4 vCPUs (Intel Xeon).", "phonopy, phonon dispersion from given force constants (12 atoms): 1 s on 4 vCPUs (Intel Xeon).", "Together these used 24 vCPU-hours."]}}